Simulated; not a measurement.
{"material": "amorphous Zr₀.₆Al₀.₄O₁.₈ on monolayer MoS₂", "family": "amorphous insulators on monolayer channels", "design": {"channel": "MoS2", "host": "Zr", "guest": "Al", "share": 0.4, "nitrogen": 0}, "what": "one cell of amorphous Zr₀.₆Al₀.₄O₁.₈", "formula": "Al16Zr24O72", "method": "Quenched from the melt with the learned potential PET-MAD, which also gave the vibrations, and relaxed with its cell in r²SCAN (our DFT code). The gap with vibrations is from one snapshot, so its difference from the gap at rest is noisy. A gap is at Γ. It passes over one filled level for every 20 anions, and up to as many empty ones that are spread over fewer than ten atoms. The optical permittivity is from r²SCAN in VASP.", "check_against_measurements": {"summary": "This method failed its check, against 20 barriers for holes by photoemission on MoS₂ and WS₂ of one or more layers. A change of insulator was 1.31 eV off (root mean square), where 0.5 was allowed and predicting no change gives 1.28. The values were 1.0 eV off, and the worst, one each of TiO₂ and ZnO, 2.5 eV. Three changes of channel on silica were 0.95 eV off, against 0.57. Six conduction edges by internal photoemission were from 0.4 eV too low to 1.4 eV too high. These figures are from before hydrogen was tethered to the anions in the melt. The channel's gap, which the barrier for electrons subtracts, is unchecked, as are the density, the permittivity and the bonds.", "properties": {}}, "caveats": ["By our own rule, a cell is partly crystallised if its cations' strongest Bragg peak is over half a perfect crystal's. Glassy ones have 0.15 to 0.4 of it, and some lie between.", "The hybrid's gaps of these glasses can miss those of real films by about 2 eV either way. Silica's is 9.9 eV against a measured 8.9 (Afanas'ev and Stesmans, 2000)."], "quench_ps": 14.1, "partly_crystallised": false, "density_g_cm3": 4.353, "optical_permittivity_zz": 3.725, "gap_ev": {"r2scan": 4.447, "hse06": 5.55, "dielectric_dependent_pbe0": 6.503, "dielectric_dependent_pbe0_with_vibrations": 6.147}, "cations": {"Al": {"anions_around": 4.625, "median_bond_angstrom": 1.798}, "Zr": {"anions_around": 6.542, "median_bond_angstrom": 2.134}}, "largest_force_left_ev_angstrom": 0.05, "structure_from_learned_potential": {"lattice_angstrom": [[11.357, 0.0, 0.0], [0.0, 11.357, 0.0], [0.0, 0.0, 11.357]], "sites_fractional": [["O", 0.7173, 0.8962, 0.7992], ["O", 0.5262, 0.2277, 0.2506], ["O", 0.7099, 0.6836, 0.6821], ["Zr", 0.1755, 0.4135, 0.2405], ["Al", 0.0421, 0.2372, 0.7169], ["O", 0.4726, 0.7504, 0.78], ["O", 0.0453, 0.3039, 0.2719], ["Zr", 0.3427, 0.7162, 0.1547], ["Al", 0.3767, 0.4661, 0.9835], ["O", 0.3088, 0.1167, 0.0604], ["Al", 0.8207, 0.4036, 0.8228], ["O", 0.516, 0.7605, 0.1404], ["O", 0.8431, 0.312, 0.9672], ["Al", 0.817, 0.6013, 0.6069], ["Al", 0.1178, 0.5807, 0.9844], ["Al", 0.5054, 0.5951, 0.3992], ["Zr", 0.8707, 0.948, 0.8928], ["O", 0.2272, 0.4609, 0.4282], ["Zr", 0.8857, 0.2807, 0.3273], ["O", 0.5143, 0.9758, 0.8886], ["O", 0.0791, 0.9053, 0.8895], ["O", 0.6437, 0.69, 0.9622], ["Zr", 0.8748, 0.9668, 0.1847], ["Zr", 0.4079, 0.2647, 0.1277], ["O", 0.493, 0.1611, 0.7504], ["O", 0.0371, 0.1393, 0.8478], ["O", 0.1027, 0.1199, 0.6392], ["Al", 0.8061, 0.8179, 0.6946], ["O", 0.5101, 0.6692, 0.541], ["O", 0.2449, 0.5032, 0.906], ["O", 0.9264, 0.7166, 0.6138], ["O", 0.3054, 0.4162, 0.1172], ["O", 0.7677, 0.9258, 0.3431], ["O", 0.2419, 0.8381, 0.2455], ["O", 0.3425, 0.8613, 0.0204], ["Zr", 0.2017, 0.9624, 0.0207], ["Zr", 0.2049, 0.5057, 0.7325], ["O", 0.3993, 0.3209, 0.9038], ["O", 0.8978, 0.085, 0.0374], ["O", 0.7292, 0.3754, 0.4192], ["O", 0.0676, 0.7417, 0.3983], ["Al", 0.8985, 0.1868, 0.8983], ["O", 0.8855, 0.2227, 0.5035], ["O", 0.5407, 0.8479, 0.3779], ["O", 0.8281, 0.8548, 0.0372], ["O", 0.9784, 0.9547, 0.4717], ["Zr", 0.5067, 0.353, 0.7523], ["Zr", 0.0551, 0.7702, 0.733], ["O", 0.9774, 0.6457, 0.0694], ["O", 0.104, 0.3736, 0.7089], ["Zr", 0.8893, 0.7941, 0.4313], ["O", 0.7851, 0.2906, 0.1749], ["O", 0.1745, 0.6401, 0.6123], ["O", 0.6492, 0.1188, 0.4164], ["O", 0.5185, 0.9309, 0.6112], ["Al", 0.2978, 0.9195, 0.3628], ["Al", 0.3124, 0.1488, 0.3711], ["O", 0.8271, 0.4623, 0.6646], ["Al", 0.1166, 0.0163, 0.7731], ["O", 0.3844, 0.2404, 0.4715], ["O", 0.8045, 0.622, 0.4532], ["Zr", 0.5631, 0.2873, 0.4106], ["O", 0.7589, 0.5572, 0.1047], ["O", 0.8869, 0.4702, 0.2752], ["O", 0.4185, 0.6173, 0.0125], ["O", 0.164, 0.597, 0.2608], ["O", 0.9359, 0.9339, 0.7227], ["O", 0.6825, 0.337, 0.7908], ["O", 0.0747, 0.4497, 0.0761], ["O", 0.872, 0.5186, 0.9087], ["Zr", 0.5855, 0.5879, 0.1085], ["Zr", 0.895, 0.4407, 0.0927], ["Zr", 0.8157, 0.0467, 0.4808], ["Zr", 0.0681, 0.7463, 0.1998], ["O", 0.7751, 0.8805, 0.5537], ["O", 0.9033, 0.7913, 0.2514], ["Al", 0.4739, 0.8224, 0.5141], ["Zr", 0.824, 0.6812, 0.9759], ["O", 0.3804, 0.6417, 0.3215], ["Al", 0.5569, 0.6533, 0.6961], ["O", 0.0924, 0.631, 0.8332], ["Al", 0.1099, 0.0014, 0.5389], ["O", 0.761, 0.105, 0.8813], ["O", 0.2532, 0.0395, 0.8526], ["O", 0.1528, 0.9051, 0.6574], ["Al", 0.3434, 0.3889, 0.5013], ["Zr", 0.4069, 0.1192, 0.8987], ["O", 0.4031, 0.0288, 0.3191], ["Zr", 0.2174, 0.6527, 0.4335], ["O", 0.8891, 0.7584, 0.8301], ["O", 0.5395, 0.1799, 0.0207], ["O", 0.4723, 0.4464, 0.4305], ["O", 0.2795, 0.2538, 0.2641], ["O", 0.8871, 0.1052, 0.3034], ["O", 0.1883, 0.6998, 0.0596], ["O", 0.7346, 0.1122, 0.6347], ["Zr", 0.5001, 0.8017, 0.9378], ["O", 0.6917, 0.029, 0.1535], ["O", 0.3201, 0.8146, 0.4745], ["O", 0.3457, 0.4164, 0.6529], ["Zr", 0.7112, 0.1756, 0.055], ["Zr", 0.7591, 0.2938, 0.6158], ["Al", 0.7601, 0.5178, 0.3478], ["O", 0.5302, 0.5208, 0.7638], ["O", 0.518, 0.4275, 0.0734], ["O", 0.059, 0.9243, 0.1363], ["Zr", 0.6069, 0.0194, 0.7258], ["O", 0.8943, 0.2722, 0.7547], ["O", 0.2117, 0.0375, 0.4259], ["O", 0.6226, 0.5736, 0.2978], ["O", 0.5846, 0.3076, 0.5897], ["Zr", 0.5911, 0.9927, 0.3041]]}, "structure_after_r2scan": {"lattice_angstrom": [[11.325, -0.258, 0.116], [-0.258, 11.183, -0.003], [0.116, -0.003, 11.371]], "sites_fractional": [["O", 0.709, 0.8878, 0.8048], ["O", 0.5172, 0.2614, 0.2444], ["O", 0.6979, 0.668, 0.6915], ["Zr", 0.1819, 0.4136, 0.2241], ["Al", 0.0417, 0.2397, 0.7172], ["O", 0.4755, 0.7538, 0.7997], ["O", 0.0274, 0.3183, 0.2256], ["Zr", 0.3455, 0.727, 0.1615], ["Al", 0.4009, 0.4813, 0.9587], ["O", 0.3014, 0.1105, 0.0571], ["Al", 0.8246, 0.4012, 0.8251], ["O", 0.5169, 0.8138, 0.168], ["O", 0.8426, 0.3102, 0.9696], ["Al", 0.8081, 0.5975, 0.6102], ["Al", 0.135, 0.5927, 0.9778], ["Al", 0.5132, 0.618, 0.4042], ["Zr", 0.8693, 0.9455, 0.8915], ["O", 0.2317, 0.4587, 0.4201], ["Zr", 0.8807, 0.2812, 0.3199], ["O", 0.5192, 0.9863, 0.8919], ["O", 0.0719, 0.9011, 0.8838], ["O", 0.6512, 0.6999, 0.9881], ["Zr", 0.8769, 0.9645, 0.1819], ["Zr", 0.4047, 0.2717, 0.1165], ["O", 0.4934, 0.1613, 0.7468], ["O", 0.0368, 0.1402, 0.8459], ["O", 0.1018, 0.1251, 0.6365], ["Al", 0.7984, 0.8141, 0.6965], ["O", 0.4876, 0.6571, 0.5699], ["O", 0.2645, 0.5265, 0.8995], ["O", 0.9169, 0.7182, 0.6135], ["O", 0.3137, 0.4245, 0.1042], ["O", 0.7594, 0.9121, 0.3403], ["O", 0.2373, 0.8334, 0.262], ["O", 0.3553, 0.8687, 0.0248], ["Zr", 0.2008, 0.9483, 0.0149], ["Zr", 0.2166, 0.5132, 0.7282], ["O", 0.3938, 0.3123, 0.9007], ["O", 0.9, 0.0833, 0.0349], ["O", 0.7325, 0.3725, 0.415], ["O", 0.0589, 0.7272, 0.3977], ["Al", 0.8997, 0.1856, 0.9018], ["O", 0.8849, 0.2237, 0.4965], ["O", 0.5461, 0.7991, 0.4026], ["O", 0.8382, 0.8497, 0.0379], ["O", 0.9713, 0.9559, 0.4672], ["Zr", 0.5055, 0.3473, 0.7458], ["Zr", 0.0494, 0.7689, 0.7297], ["O", 0.9785, 0.6406, 0.0765], ["O", 0.1106, 0.3777, 0.7166], ["Zr", 0.8841, 0.7918, 0.4327], ["O", 0.7771, 0.2838, 0.1784], ["O", 0.1715, 0.6371, 0.6067], ["O", 0.6447, 0.1109, 0.4003], ["O", 0.5135, 0.9322, 0.6179], ["Al", 0.2952, 0.9184, 0.3758], ["Al", 0.3166, 0.1484, 0.3617], ["O", 0.8387, 0.4611, 0.6644], ["Al", 0.1146, 0.0183, 0.77], ["O", 0.3849, 0.2433, 0.4643], ["O", 0.7918, 0.6195, 0.459], ["Zr", 0.5651, 0.2766, 0.4065], ["O", 0.76, 0.5376, 0.0974], ["O", 0.8876, 0.4793, 0.2745], ["O", 0.4325, 0.6328, 0.0339], ["O", 0.1717, 0.5974, 0.249], ["O", 0.93, 0.935, 0.7211], ["O", 0.679, 0.3484, 0.7896], ["O", 0.0907, 0.4586, 0.0594], ["O", 0.886, 0.5171, 0.9065], ["Zr", 0.5929, 0.5785, 0.1161], ["Zr", 0.9129, 0.4387, 0.0951], ["Zr", 0.8006, 0.045, 0.4727], ["Zr", 0.0657, 0.745, 0.2053], ["O", 0.7665, 0.8774, 0.5563], ["O", 0.9011, 0.7885, 0.2532], ["Al", 0.4647, 0.8116, 0.5371], ["Zr", 0.8311, 0.6726, 0.9806], ["O", 0.3838, 0.6436, 0.3206], ["Al", 0.5424, 0.6429, 0.7196], ["O", 0.1005, 0.6383, 0.8317], ["Al", 0.1011, 0.0062, 0.536], ["O", 0.7596, 0.1008, 0.8818], ["O", 0.2519, 0.0328, 0.8468], ["O", 0.1459, 0.908, 0.6508], ["Al", 0.3531, 0.3969, 0.4914], ["Zr", 0.4028, 0.1197, 0.8982], ["O", 0.4115, 0.0201, 0.327], ["Zr", 0.2156, 0.6486, 0.4278], ["O", 0.8818, 0.7534, 0.8278], ["O", 0.5365, 0.18, 0.0227], ["O", 0.4863, 0.4571, 0.4287], ["O", 0.2726, 0.2508, 0.2563], ["O", 0.8872, 0.1025, 0.3009], ["O", 0.1889, 0.7239, 0.0572], ["O", 0.7296, 0.1148, 0.6295], ["Zr", 0.5158, 0.8152, 0.9509], ["O", 0.6909, 0.0176, 0.1516], ["O", 0.3171, 0.8118, 0.4836], ["O", 0.3536, 0.4195, 0.6456], ["Zr", 0.7059, 0.1691, 0.0567], ["Zr", 0.7631, 0.297, 0.6109], ["Al", 0.7583, 0.5181, 0.3468], ["O", 0.4976, 0.5183, 0.8123], ["O", 0.5257, 0.4292, 0.0527], ["O", 0.0626, 0.9241, 0.138], ["Zr", 0.6087, 0.0188, 0.7308], ["O", 0.893, 0.2699, 0.7551], ["O", 0.2102, 0.0393, 0.4244], ["O", 0.6293, 0.5839, 0.2953], ["O", 0.5892, 0.3152, 0.587], ["Zr", 0.5846, 0.9382, 0.2908]]}, "run_times": ["r²SCAN and HSE06 on the channel in our DFT code, 2 runs (3 to 12 atoms): 8 to 30 s each on 16 vCPUs (AMD EPYC, Intel Xeon).", "melt, quench and vibrations of the glass with PET-MAD, 6 runs (112 atoms): 2,454 to 3,212 s each on 4 vCPUs (AMD EPYC).", "r²SCAN relaxation of the glass in our DFT code, 6 runs (112 atoms): 98 to 473 s each on 16 vCPUs (AMD EPYC, Intel Xeon).", "levels of the glass in our DFT code, once with HSE06 and twice with dielectric-dependent PBE0, 6 runs (112 atoms): 279 to 484 s each on 16 vCPUs (AMD EPYC, Intel Xeon).", "melt and quench of the film with PET-MAD, 16 runs (124 atoms): 737 to 2,290 s each on 4 vCPUs (AMD EPYC, Intel Xeon).", "relaxation of the sheet on the film with PET-MAD and D3, 16 runs (160 atoms): 459 to 663 s each on 4 vCPUs (AMD EPYC).", "r²SCAN+rVV10 relaxation of the stack in our DFT code, 16 runs (160 atoms): 52 to 189 s each on 16 vCPUs (AMD EPYC, Intel Xeon)."]}